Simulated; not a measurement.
{"material": "amorphous Si₆₅Zn₁₇Al₁₀B₈ oxide", "family": "silicate glasses and oxynitrides", "design": {"base": "Si", "second": "Al", "second_percent": 10, "third": "Zn", "third_percent": 17, "fourth": "B", "fourth_percent": 8, "nitrogen": 0}, "nominal_atomic_percent": {"Al": 3.65, "B": 2.92, "O": 63.5, "Si": 23.72, "Zn": 6.2}, "method": "One cell of this glass, which learned potentials quenched from the melt and DFT then relaxed. One cell's values scatter about the glass's. Springs kept the hot anions from pairing. So fast a quench leaves more disorder than a real glass has, and the composition may really crystallise or unmix. VASP then calculated the cells in r²SCAN+rVV10 at one k-point, without spin. A cell counts as relaxed if no force is over 0.15 eV/Å. A learned potential proposes how the ions follow a strain or a field, and directions in which it slides are pinned. That can leave one cell's modulus a fifth too high. The moduli are Voigt's averages, an upper bound. Neighbours are counted within 1.32 times the cation's usual distance to its three nearest anions, and their means are over the cations. The mean bond length averages each kind of bond's median. The formation energy is from the elements' crystals and molecules, whose runs had their own cutoff and k-meshes, with no correction. The electrons' responses are plain r²SCAN's. The spectrum is of independent electrons on a finer mesh, with the empty bands raised by HSE06's shift. Tauc's line is fitted where α is 30,000 to 200,000 per cm, and no gap is given where it ends well below the cells' lowest transitions. The index is at 633 nm, from ε∞ in a finite field, with that spectrum's dispersion.", "check_against_measurements": {"summary": "Against measurements on dense films and bulk glasses of oxides and oxynitrides, this method's mean error, and its root-mean-square error in a change, were: density 1% low and 5% (45 cases); Young's modulus 18% low and 21% (29 cases); index 1% high and 3% (34 cases); dielectric constant κ 3% low and 37% (76 cases); Tauc gap 13% low and 23% (31 cases, and 1 with no value). Over amorphous materials of all sorts, they were 1% high and 2% for 50 bond lengths, and 1% high and 13% for 53 coordination numbers. No formation energy or thermal conductivity was compared.", "properties": {"density": {"bar": "met", "least_change_taken_as_resolved": "12%"}, "Young's modulus": {"bar": "missed, with an error in a change of 21% (23% among films), against a bar of 11% and 64% for predicting no change", "least_change_taken_as_resolved": "26%"}, "refractive index": {"bar": "missed, with an error in a change of 4.1% among films, against a bar of 3.5% and 19% for predicting no change", "least_change_taken_as_resolved": "7%"}, "dielectric constant κ": {"bar": "missed, with an error in a change of 37% (45% among films), against a bar of 15% and 90% for predicting no change", "least_change_taken_as_resolved": "57%"}, "Tauc gap": {"bar": "missed, with an error in a change of 23%, against a bar of 9% and 39% for predicting no change", "least_change_taken_as_resolved": "26%"}, "mean bond length": {"bar": "missed, with an error in a change of 2.7% among films, against a bar of 2% and 22% for predicting no change", "least_change_taken_as_resolved": "4%"}, "mean coordination number": {"bar": "missed, with an error in a change of 13% (15% among films), against a bar of 10% and 69% for predicting no change", "least_change_taken_as_resolved": "17%"}}}, "atoms_in_the_cell": {"Al": 3, "B": 3, "O": 64, "Si": 24, "Zn": 7}, "density_g_per_cm3": 2.687, "youngs_modulus_gpa": 60.424, "mean_coordination": 3.919, "mean_bond_length_angstrom": 1.688, "formation_energy_ev_per_atom": -2.737, "static_dielectric_constant": 4.998, "refractive_index": 1.538, "tauc_gap_ev": 5.226, "bulk_modulus_gpa": 26.193, "shear_modulus_gpa": 27.084, "electronic_dielectric_constant": 2.334, "hse06_gap_between_levels_at_gamma_ev": 4.431, "failures": [], "structure_from_the_learned_potential": {"cubic_cell_side_angstrom": 11.257, "positions_angstrom": {"Al": [[3.39, 0.83, 4.902], [3.837, 5.69, 2.743], [7.949, 3.295, 10.821]], "B": [[2.07, 3.52, 0.252], [9.705, 0.292, 3.66], [8.404, 7.589, 1.986]], "O": [[4.705, 10.408, 7.357], [7.3, 6.594, 8.993], [8.43, 7.925, 5.724], [9.5, 0.37, 2.276], [4.206, 10.119, 9.963], [0.49, 4.21, 9.034], [2.804, 6.478, 1.526], [10.959, 1.727, 9.271], [8.164, 8.907, 2.165], [0.34, 7.179, 4.316], [9.421, 6.985, 2.611], [7.522, 6.883, 1.113], [6.715, 7.029, 4.005], [4.608, 7.436, 10.408], [11.253, 5.177, 2.595], [6.926, 4.657, 11.124], [0.479, 7.599, 1.65], [9.611, 3.675, 10.513], [7.075, 10.319, 5.98], [7.209, 2.206, 9.765], [2.615, 4.488, 10.597], [6.468, 9.298, 0.155], [2.068, 10.955, 5.229], [2.856, 3.188, 1.274], [5.061, 0.087, 4.854], [4.66, 6.718, 7.698], [0.843, 2.999, 0.018], [10.965, 11.215, 4.091], [2.842, 8.382, 8.699], [11.018, 4.172, 5.045], [8.902, 3.222, 6.457], [5.053, 8.766, 5.312], [5.603, 9.02, 2.726], [10.135, 5.579, 6.982], [3.506, 1.804, 6.317], [9.629, 3.109, 3.138], [8.515, 0.284, 10.926], [0.032, 9.529, 6.194], [4.424, 1.266, 8.809], [6.558, 10.986, 9.167], [2.938, 3.35, 8.293], [6.978, 11.189, 1.933], [8.725, 0.529, 4.577], [7.648, 4.664, 2.393], [8.764, 0.726, 8.179], [8.708, 5.375, 4.839], [2.272, 7.358, 6.297], [3.318, 1.656, 3.409], [2.444, 8.64, 0.099], [0.029, 10.399, 8.689], [4.141, 6.946, 3.885], [6.973, 2.519, 3.676], [10.833, 7.736, 8.081], [6.825, 6.02, 6.476], [11.202, 0.806, 6.634], [1.946, 0.896, 8.302], [2.316, 5.903, 8.397], [8.035, 2.329, 1.23], [3.182, 4.332, 3.52], [5.21, 5.541, 1.59], [6.599, 8.464, 7.543], [0.998, 2.822, 3.145], [2.49, 8.835, 2.815], [9.04, 9.487, 7.669]], "Si": [[4.989, 11.014, 8.866], [8.062, 3.158, 2.76], [11.05, 3.827, 3.46], [2.069, 7.976, 1.548], [7.844, 9.09, 6.709], [7.693, 6.547, 5.199], [3.528, 8.671, 10.151], [6.799, 5.4, 1.266], [3.218, 1.812, 7.865], [8.309, 0.658, 1.22], [0.36, 0.676, 8.255], [2.604, 2.967, 2.899], [5.431, 10.205, 5.949], [6.259, 6.885, 7.713], [6.734, 9.559, 1.674], [11.016, 6.77, 2.851], [0.494, 10.956, 5.48], [7.807, 0.755, 9.433], [11.023, 3.143, 10.033], [3.069, 7.145, 7.69], [10.659, 9.29, 7.698], [5.368, 7.967, 3.934], [9.644, 4.468, 5.886], [2.075, 4.47, 8.999]], "Zn": [[8.999, 1.361, 6.421], [6.787, 0.722, 4.061], [2.258, 8.046, 4.487], [3.905, 5.881, 0.003], [9.213, 6.592, 8.296], [6.623, 7.71, 10.502], [0.26, 6.837, 6.275]]}}, "structure_relaxed_by_dft": {"cubic_cell_side_angstrom": 11.192, "positions_angstrom": {"Al": [[3.368, 0.766, 4.838], [3.772, 5.65, 2.733], [7.885, 3.279, 10.761]], "B": [[2.064, 3.499, 0.238], [9.674, 0.235, 3.631], [8.326, 7.555, 1.979]], "O": [[4.658, 10.347, 7.321], [7.278, 6.55, 8.97], [8.377, 7.917, 5.646], [9.474, 0.343, 2.248], [4.148, 10.137, 9.931], [0.463, 4.222, 8.978], [2.744, 6.456, 1.523], [10.876, 1.741, 9.199], [8.089, 8.875, 2.156], [0.329, 7.161, 4.29], [9.334, 6.943, 2.606], [7.451, 6.854, 1.092], [6.673, 6.96, 3.946], [4.562, 7.436, 10.355], [11.192, 5.154, 2.573], [6.846, 4.624, 11.05], [0.43, 7.594, 1.627], [9.538, 3.689, 10.468], [7.059, 10.289, 5.997], [7.19, 2.175, 9.69], [2.603, 4.465, 10.515], [6.405, 9.284, 0.139], [2.088, 10.783, 5.193], [2.864, 3.178, 1.254], [5.04, 0.059, 4.815], [4.638, 6.67, 7.658], [0.833, 2.983, 0.016], [10.92, 11.041, 4.068], [2.837, 8.398, 8.618], [11.0, 4.146, 5.031], [8.873, 3.188, 6.41], [5.063, 8.689, 5.303], [5.54, 8.979, 2.714], [10.072, 5.573, 6.949], [3.423, 1.789, 6.22], [9.577, 3.088, 3.133], [8.483, 0.257, 10.857], [0.039, 9.412, 6.217], [4.43, 1.32, 8.708], [6.524, 10.907, 9.098], [2.898, 3.379, 8.173], [6.93, 11.154, 1.934], [8.694, 0.496, 4.543], [7.596, 4.645, 2.378], [8.745, 0.664, 8.109], [8.695, 5.349, 4.788], [2.265, 7.341, 6.245], [3.302, 1.577, 3.336], [2.383, 8.621, 0.077], [0.059, 10.338, 8.696], [4.082, 6.91, 3.865], [6.922, 2.503, 3.679], [10.843, 7.654, 8.154], [6.813, 5.984, 6.432], [11.17, 0.761, 6.589], [1.954, 0.911, 8.283], [2.292, 5.927, 8.375], [7.994, 2.318, 1.224], [3.163, 4.274, 3.524], [5.144, 5.518, 1.583], [6.566, 8.406, 7.512], [0.993, 2.777, 3.104], [2.461, 8.839, 2.785], [9.008, 9.346, 7.701]], "Si": [[4.953, 10.986, 8.813], [8.011, 3.144, 2.759], [11.003, 3.802, 3.442], [2.021, 7.966, 1.53], [7.821, 9.037, 6.698], [7.668, 6.514, 5.148], [3.488, 8.675, 10.087], [6.731, 5.371, 1.257], [3.195, 1.834, 7.78], [8.277, 0.653, 1.208], [0.369, 0.67, 8.223], [2.602, 2.915, 2.87], [5.419, 10.136, 5.934], [6.239, 6.822, 7.683], [6.658, 9.531, 1.663], [10.932, 6.745, 2.833], [0.512, 10.812, 5.465], [7.785, 0.72, 9.363], [10.943, 3.146, 9.976], [3.061, 7.138, 7.636], [10.633, 9.193, 7.744], [5.329, 7.905, 3.909], [9.612, 4.448, 5.857], [2.047, 4.478, 8.924]], "Zn": [[8.972, 1.329, 6.365], [6.751, 0.692, 4.021], [2.238, 8.041, 4.455], [3.855, 5.872, 11.18], [9.21, 6.538, 8.338], [6.578, 7.685, 10.435], [0.265, 6.827, 6.247]]}}, "run_times": ["melt and quench on the learned potential PET-MAD-S 1.6 (with VASP's single points, to correct its pressure), 6 runs (99 to 101 atoms): 5,800 to 11,271 s each on 4 vCPUs (AMD EPYC).", "r²SCAN+rVV10 relaxation in VASP, 6 runs (99 to 101 atoms): 873 to 1,822 s each on 16 vCPUs (AMD EPYC).", "r²SCAN response to a field in VASP, 4 runs (99 to 101 atoms): 1,206 to 2,672 s each on 16 vCPUs (AMD EPYC).", "r²SCAN response to a field in VASP (again, by damped steps, as the Born charges had missed their sum rule) (99 atoms): 1,963 s on 16 vCPUs (AMD EPYC).", "r²SCAN+rVV10 force constants in VASP, 4 runs (99 to 101 atoms): 1,097 to 2,436 s each on 16 vCPUs (AMD EPYC).", "r²SCAN+rVV10 elastic constants in VASP, 6 runs (99 to 101 atoms): 1,746 to 3,073 s each on 16 vCPUs (AMD EPYC).", "HSE06 levels in VASP, 4 runs (99 to 101 atoms): 173 to 394 s each on 16 vCPUs (AMD EPYC).", "r²SCAN optical spectrum in VASP, 4 runs (99 to 101 atoms): 478 to 898 s each on 16 vCPUs (AMD EPYC)."]}